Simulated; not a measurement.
{"fragment": "CH3CHCHCH2", "formula": "C4H7", "face": "Mo(110)", "about": "Part of a network of reactions for the thermal atomic layer deposition of Mo on itself. The slab was cut from the crystal at rev-vdW-DF2's lattice (a = 3.149 Å), and is 6.7 Å thick, with its lowest 50% of atoms held. In rev-vdW-DF2's tests of this slab with Cl, CO and an adatom, a finer k-mesh than the energies' moved an energy of adsorption by up to 0.03 eV (1.5%), a wider cell (where the site was the same) by 0.02 eV (0.8%), and more held layers by 0.02 eV (0.9%), where the percentages are of those energies' mean size. ", "method": "Plane-wave PAW DFT. rev-vdW-DF2 made the structures and vibrations, from starts that learned potentials proposed, and r²SCAN+rVV10, optB88-vdW and RPBE are single points on those structures. optB88-vdW is close kin to rev-vdW-DF2, so their agreement shows little, and RPBE has no dispersion, so it binds large fragments too weakly. A star marks what is adsorbed. Each fragment is alone in its cell on a clean face, where a film that grows is crowded and rough. Energies are electronic, with no zero-point energy unless they say so. The slab is Mo64, with its lowest 32 atoms held, in a cell of 1.12 nm² by 22.5 Å, with a dipole correction. Its k-mesh is 2×2 shifted for structures and 3×3 for energies, which are extrapolated from a Gaussian smearing of 0.2 eV. Each energy had a search for lower electronic states. rev-vdW-DF2's also tested for a magnet, and the other methods have spin only where it found one. Free molecules and solids were relaxed in rev-vdW-DF2 too, in cells and meshes of their own, and each method has one cutoff for them and the slab. Atoms count as bonded within 1.22 times the sum of their covalent radii plus 0.1 Å, and hollows of different stacking aren't told apart. Wavenumbers are with the slab held still, so by the reduced mass the stretch of a bond to one of its atoms is too low, by up to about half where that atom is much the lighter.", "search": "The learned potential PET-MAD relaxed 112 starts, which were made by docking it at random sites. It then tried 64 changes to the lowest. Another learned potential relaxed 144 more starts. DFT relaxed 5 of the proposed structures.", "known_errors": ["Against 9 binding energies of H, O and small molecules on Ru, Rh and Ir, derived from measurements, the mean absolute error was 0.33 eV (29% of the mean size) in rev-vdW-DF2, 0.49 (43%) in r²SCAN+rVV10, 0.33 (29%) in optB88-vdW and 0.29 (25%) in RPBE. In rev-vdW-DF2, all of them were too strong. RPBE's error is mostly that of NH₃ and two alkanes, which it binds too weakly or not at all. In rev-vdW-DF2, 7 differences between them of over 0.2 eV (0.61 on average) were 25% off, and 100% had the right sign. So rev-vdW-DF2 missed our pass mark (0.2 eV and 25%, with differences under 50% off and 85% right in sign). Trends between faces are barely tested. No measured case had a halogen, a precursor or a large ligand, or was on Mo or a compound.", "A random 75 early fragments were searched again, about three times as hard and from another seed. In rev-vdW-DF2 that found a state over 0.1 eV lower (3% of a mean formation energy) in 6 of them, by at most 0.8 eV. The larger ones among them had had about 50 to 65 starts on PET-MAD, where later ones have 112."], "formation_energy_eV": {"reaction": "4 CH4(g) → CH3CHCHCH2* + 4.5 H2(g)", "rev-vdW-DF2": 1.69, "r²SCAN+rVV10": 1.86, "optB88-vdW": 1.83, "RPBE": 3.4, "range": "1.71 eV, 78% of their mean size (0.17 eV without RPBE)", "signs": "agree"}, "in_rev-vdW-DF2": {"bonded": "C to 3 Mo; H to 1 Mo (×3); C to 1 Mo; C to 2 Mo", "bonds_to_the_slab_Å": {"C1–Mo(s)": [2.35, 2.39, 2.41], "H2–Mo(s)": [2.07], "C4–Mo(s)": [2.19], "C6–Mo(s)": [2.34, 2.51], "H7–Mo(s)": [2.09], "H10–Mo(s)": [2.13]}, "own_bonds_Å": {"C1–H2": 1.15, "C1–C4": 1.46, "C4–C6": 1.45, "C6–H7": 1.14, "C6–C8": 1.52}, "bader_charge_e": -0.88, "bader_charges_e": {"C1": -0.42, "C4": -0.16, "C6": -0.29, "C8": -0.02}, "work_function_eV": {"clean": 4.84, "with_it": 4.11}, "d_band_centre_of_the_bonded_atoms_when_clean_eV": -0.21, "largest_move_of_a_slab_atom_Å": 0.12, "wavenumbers_cm-1": "106 138 196 213 259 323 363 379 472 512 680 712 857 967 995 1015 1065 1099 1105 1149 1214 1284 1324 1354 1378 1491 2381 2464 2543 2714 2938 3017 3056", "poses_and_their_eV_above_it_on_the_structures_mesh": [["C to 3 Mo; H to 1 Mo (×3); C to 1 Mo; C to 2 Mo", 0.0], ["C to 3 Mo (×2); H to 1 Mo (×3); C to 1 Mo (×2)", 0.07], ["C to 3 Mo; H to 1 Mo (×3); C to 1 Mo; C to 2 Mo", 0.08], ["C to 3 Mo; H to 1 Mo (×2); C to 1 Mo (×2); C to 2 Mo", 0.31]], "structure_Å": "C1 0.00 0.00 1.75; H2 0.11 1.12 2.02; H3 0.90 -0.52 2.17; C4 -1.24 -0.58 2.26; H5 -1.21 -1.43 2.95; C6 -2.49 0.10 1.98; H7 -2.39 1.23 2.09; C8 -3.72 -0.42 2.70; H9 -3.55 -1.41 3.13; H10 -4.68 -0.47 2.09; H11 -4.03 0.28 3.50; Mo(s) 1.27 -0.94 0.01; Mo(s) 0.27 1.66 0.02; Mo(s) -1.49 -0.89 0.11; Mo(s) -2.54 1.70 0.05; Mo(s) -4.25 -0.90 0.04"}, "run_times": ["a search for a fragment's poses with the learned potential PET-MAD (75 atoms): 325 s on 16 vCPUs (AMD EPYC).", "relaxations with a learned potential, and not DFT (75 atoms): 9 s on one shared H100.", "rev-vdW-DF2 relaxation of a slab, 6 runs (64 to 75 atoms): 29 to 138 s each on 16 vCPUs (AMD EPYC).", "rev-vdW-DF2 single point on a slab, with a search for lower electronic states, 4 runs (64 to 75 atoms): 19 to 691 s each on 16 vCPUs (AMD EPYC).", "r²SCAN+rVV10 single point on a slab, with a search for lower electronic states, 2 runs (64 to 75 atoms): 123 to 227 s each on 16 vCPUs (AMD EPYC).", "optB88-vdW single point on a slab, with a search for lower electronic states, 2 runs (64 to 75 atoms): 37 to 83 s each on 16 vCPUs (AMD EPYC).", "RPBE single point on a slab, with a search for lower electronic states, 2 runs (64 to 75 atoms): 32 to 67 s each on 16 vCPUs (AMD EPYC).", "rev-vdW-DF2 force constants of an adsorbate by finite differences in the DFT code, 2 runs (75 atoms): 704 to 1,012 s each on 16 vCPUs (AMD EPYC)."]}